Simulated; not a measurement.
{"formula": "SnGe4Te4Se", "space_group": "R3m", "property": "Bader charges", "method": {"name": "r²SCAN+rVV10, with Bader's analysis of the density", "program": "our DFT code", "known_error": "In our tests on over 100 crystals, our DFT code's and VASP's mean charges of an element differed by 0.01 e in the median, and by about 0.3 e at most, in perchlorates, where our DFT code's match a calculation with all the electrons."}, "notes": ["Sites are numbered by element in the order of the structure's list, and are given only where an element's atoms differ by 0.05 e or more.", "A Bader charge is not an oxidation state: in a salt it's usually smaller, and in an alloy it also counts how the atoms share the space.", "Our own script averages the atoms' charges, and gives any maximum of the density on a bond between two like atoms of a non-metal or metalloid to those atoms.", "The values leave out spin–orbit coupling.", "The remaining notes are on the crystal's structure and ground state.", "Without spin–orbit coupling, a narrow gap in r²SCAN+rVV10 of a compound of Sb, Te, Hg or Tl can be too wide as well as too narrow."], "structure": {"cell": {"a": 4.179, "c": 54.037}, "sites": [["Sn", "3a", 0, 0, 0], ["Ge", "3a", 0, 0, 0.1965], ["Ge", "3a", 0, 0, 0.3971], ["Ge", "3a", 0, 0, 0.5959], ["Ge", "3a", 0, 0, 0.7969], ["Te", "3a", 0, 0, 0.0909], ["Te", "3a", 0, 0, 0.2897], ["Te", "3a", 0, 0, 0.4907], ["Te", "3a", 0, 0, 0.8902], ["Se", "3a", 0, 0, 0.6934]], "relaxed_in": "r²SCAN+rVV10", "starting_structure": "a calculated one from the Materials Project"}, "values": {"mean_charges_e": {"Sn": 0.82, "Ge": 0.42, "Te": -0.42, "Se": -0.8}, "charges_of_unlike_sites_e": {"Ge1": 0.4, "Ge2": 0.47, "Ge3": 0.4, "Ge4": 0.4, "Te1": -0.41, "Te2": -0.47, "Te3": -0.4, "Te4": -0.4}, "mean_basin_volumes_Å3": {"Sn": 24.7, "Ge": 20.9, "Te": 33.6, "Se": 29.6}}, "ground_state": {"method": "r²SCAN+rVV10", "program": "our DFT code", "energy_above_hull_meV_per_atom": 33, "magnetic_order": "none"}, "run_times": {"this_property": ["Our DFT code, r²SCAN+rVV10 single point with Bader charges (10 atoms, 169 k-points): 52 s on 4 vCPUs (AMD EPYC)."]}}